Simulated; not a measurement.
{"formula": "Na2Cu2MnTe4", "space_group": "C2/m", "property": "relaxed structure and formation energy", "method": {"name": "r²SCAN", "program": "dft", "known_error": "On magnetic metals in our tests, it missed measured formation enthalpies by 0.08 eV per atom and volumes by 2% on average. Its competing phases and elements may have used any of our builds. Put on one zero, their energies agreed within 0.13 meV per atom in nine of ten, but about one magnetic run in fifty ended in another state."}, "notes": ["A learned potential took the relaxation's first steps, and DFT finished it. No distortion of lower symmetry was looked for, except any that an order of spins or orbitals brings, so the crystal may be unstable against one.", "The values with spin–orbit coupling rest on a further run, with no atom moved and the spins started along c. All the others leave it out.", "The hull is built from a list of measured and predicted phases of these elements, in the same method. Most of those were relaxed by a learned potential and then loosely by DFT, which in a few left the potential's cell as it was.", "In our tests the cohesive energies of 22 transition metals missed by 0.4 eV per atom on average, and a compound carries its elements' errors in proportion.", "The states at the Fermi level are averaged over about 0.1 eV.", "A label such as Te1 counts that element's sites, in the structure's order.", "Our list of phases has no other structure of this formula, so none was compared.", "r²SCAN can give a metal moments that are too large, or that the real one lacks, and can choose the wrong order."], "structure": {"cell": {"a": 15.693, "b": 4.036, "c": 7.701, "beta": 113.24}, "sites": [["Na", "4i", 0.1305, 0, 0.5653], ["Cu", "4i", 0.3062, 0, 0.014], ["Mn", "2a", 0, 0, 0], ["Te", "4i", 0.2022, 0, 0.206], ["Te", "4i", 0.4838, 0, 0.2371]], "relaxed_in": "r²SCAN", "before_relaxation": {"source": "a calculated one from the Alexandria database", "space_group": "C2/m", "cell": {"a": 15.655, "b": 4.105, "c": 7.523, "beta": 113.09}, "sites": [["Na", "4i", 0.135, 0, 0.5819], ["Cu", "4i", 0.3061, 0, 0.0172], ["Mn", "2a", 0, 0, 0], ["Te", "4i", 0.1938, 0, 0.2027], ["Te", "4i", 0.4853, 0, 0.2403]]}}, "values": {"formation_energy_eV_per_atom": -0.539, "energy_above_hull_meV_per_atom": 33, "cohesive_energy_eV_per_atom": 3.01, "band_gap_eV": 0.0, "states_at_fermi_level_per_eV_per_atom": 0.44, "unenhanced_sommerfeld_coefficient_mJ_per_K2_per_mol_of_atoms": 1.04, "density_g_per_cm3": 5.47, "volume_Å3_per_atom": 24.9, "magnetic_order": "ferromagnetic", "kind_of_order_is_decided_in_this_method": true, "net_moment_μB_per_formula_unit": 3.66, "formation_energy_with_spin_orbit_eV_per_atom": -0.538, "band_gap_with_spin_orbit_eV": 0.0, "states_at_fermi_level_with_spin_orbit_per_eV_per_atom": 0.43, "dimensions_of_bonding": 3, "is_polar": false, "nearest_neighbours_Å": {"Cu–Te": 2.6, "Mn–Te": 2.8, "Na–Te": 3.23}, "neighbours": {"Na": "7 Te at 3.23 to 3.43 Å", "Cu": "4 Te (3 at 2.60 and 1 at 2.63 Å) and 2 Cu at 2.63 Å [CuTe₄ tetrahedron, angles 101 to 119°]", "Mn": "6 Te (4 at 2.80 and 2 at 2.94 Å) [MnTe₆ octahedron]", "Te1": "3 Cu at 2.60 Å, 1 Mn at 2.94 Å and 3 Na (2 at 3.23 and 1 at 3.37 Å)", "Te2": "1 Cu at 2.63 Å, 2 Mn at 2.80 Å and 4 Na (2 at 3.34 and 2 at 3.43 Å)"}, "shortest_distances_of_other_pairs_Å": {"Na–Cu": 3.47, "Cu–Mn": 3.69, "Na–Na": 3.81}, "lowest_mixture_of_other_formulas": [{"formula": "Na2MnTe2", "space_group": "Ibam", "share_of_atoms": 0.556, "formation_energy_eV_per_atom": -0.957, "structure_is_by_analogy": true}, {"formula": "CuTe", "space_group": "C2/m", "share_of_atoms": 0.444, "formation_energy_eV_per_atom": -0.091, "structure_is_from": "our own calculations"}], "energy_above_that_mixture_meV_per_atom": 33}, "notes_on_the_results": {"notes": ["Through its 7 Te, Na shares faces with 3 Na and 1 Mn, edges with 4 Na, 3 Cu and 1 Mn, and corners with 7 Cu and 6 Mn. Through its 4 Te, Cu shares edges with 3 Na, 2 Cu and 2 Mn, and corners with 7 Na, 2 Cu (Cu–Te–Cu 102°) and 1 Mn. Through its 6 Te, Mn shares faces with 2 Na, edges with 2 Na, 4 Cu and 2 Mn, and corners with 12 Na and 2 Cu.", "The formation energy is relative to bcc Na, fcc Cu, antiferromagnetic δ-Mn (lower in r²SCAN than its usual form) and trigonal Te.", "The CuTe in the mixture lies 12 meV per atom below a measured form, which is in space group Pmmn (COD 1526237)."]}, "run_times": {"relaxation_and_ground_state": ["The learned potential PET-OMat, first guess at the structure, which DFT may not use (9 atoms): 8 s on 4 vCPUs (Intel Xeon).", "r²SCAN single point (9 atoms, 48 k-points, spin-polarised): 25 s on 4 vCPUs (Intel Xeon).", "r²SCAN single point, 12 runs (spin-polarised): from 6 s (9 atoms, 160 k-points, light settings) to 2.6 min (36 atoms, 120 k-points) on 16 vCPUs, summing to 5.7 min.", "r²SCAN relaxation, 5 runs (spin-polarised): from 33 s (9 atoms, 432 k-points, 4 steps) to 3.5 min (18 atoms, 240 k-points, 5 steps) on 16 vCPUs, summing to 7.9 min.", "r²SCAN single point with band energies (9 atoms, 480 k-points, bands at 282 k-points, spin-polarised): 88 s on 16 vCPUs (Intel Xeon).", "r²SCAN single point with density of states (9 atoms, 80 k-points, 640-point k-mesh for the density of states, spin-polarised): 41 s on 16 vCPUs (Intel Xeon).", "r²SCAN+SOC single point with density of states (9 atoms, 80 k-points, 640-point k-mesh for the density of states): 80 s on 16 vCPUs (Intel Xeon).", "Together these used 4.6 vCPU-hours."]}}